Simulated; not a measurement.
{"formula": "AgHgVO4", "space_group": "C2", "property": "surface energy and band edges", "of": {"face": "(0 0 1)", "termination": "half a plane of Hg, with O at 0.69 Å beneath it as cut"}, "method": {"name": "r²SCAN on a slab", "program": "dft"}, "notes": ["The cut leaves half of one plane on each side, and a face that ends in a whole plane can have very different values.", "The cut breaks 7.1 Ag–O (2.32 Å) and 3.6 Hg–O (2.03 Å) bonds per nm², besides 7.1 Hg–O (2.67 to 2.83 Å) contacts, for the two new faces together.", "The slab is bare and stoichiometric. A learned potential (PET-OMat) chose its cut and starting positions, from which r²SCAN relaxed it, with its middle held.", "The values leave out spin–orbit coupling.", "The remaining notes are on the crystal's structure and ground state.", "A real form can lie above another if it is made at high pressure or temperature. DFT can also misrank two forms, as r²SCAN puts rutile above anatase, and hcp Co above bcc.", "r²SCAN puts Cu's and Ag's filled d levels too high, so such a compound's gap is typically 0.8 to 1.5 eV too narrow, and can close."], "caution": "Some of these results are doubtful; see the notes after them.", "values": {"surface_energy_J_per_m2": null, "ionisation_energy_eV": null, "electron_affinity_eV": null}, "structure": {"cell": {"a": 10.321, "b": 5.438, "c": 7.158, "beta": 98.43}, "sites": [["Ag", "4c", 0.1331, 0, 0.2173], ["Hg", "2a", 0, 0.5253, 0], ["Hg", "2b", 0, 0.4858, 0.5], ["V", "4c", 0.187, 0.9894, 0.7283], ["O", "4c", 0.1355, 0.1364, 0.5239], ["O", "4c", 0.117, 0.1157, 0.9029], ["O", "4c", 0.1379, 0.5419, 0.2328], ["O", "4c", 0.1434, 0.6827, 0.7146]], "relaxed_in": "r²SCAN", "starting_structure": "a measured one from the Crystallography Open Database", "slab": {"atoms": 84, "thickness_A": 21.2, "surface_cell": {"a": 5.44, "b": 10.32, "gamma": 90.0}}}, "ground_state": {"method": "r²SCAN", "program": "dft", "energy_above_hull_meV_per_atom": 28, "magnetic_order": "none"}, "notes_on_the_results": {"notes": ["More than 3.5 Å below the face, neighbouring atoms move 0.6 Å against each other as the slab relaxes, so it may no longer be a piece of this crystal. So its figures are unreliable, and none is given as a value.", "The remaining notes are on the crystal's structure and ground state.", "The crystal lies 28 meV per atom above another structure of this formula, one from our own calculations in space group P-1."], "on_the_method": {"known_error": "None applies, since it gives no value."}}, "run_times": {"this_property": ["The learned potential PET-OMat, first guess at the structure, which DFT may not use (14 atoms): 7 s on 4 vCPUs (AMD EPYC).", "The learned potential PET-OMat, screening and relaxations of candidate slabs, 4 runs (at most 128 atoms): from 3.1 min (1 face) to 20 min (15 faces) on 16 vCPUs (AMD EPYC), summing to 32 min.", "r²SCAN single point, 15 runs: from 14 s (14 atoms, 156 k-points) to 3.7 min (84 atoms, 48 k-points, cell with vacuum) on 16 vCPUs, summing to 14 min.", "r²SCAN single point, 4 runs: from 18 s (14 atoms, 64 k-points) to 41 s (28 atoms, 32 k-points) on 4 vCPUs (AMD EPYC), summing to 1.7 min.", "r²SCAN relaxation in a fixed cell, 6 runs (cell with vacuum): from 33 s (56 atoms, 6 k-points, 8 steps) to 2.3 min (84 atoms, 12 k-points, 9 steps) on 16 vCPUs, summing to 7.8 min.", "r²SCAN single point with band energies, 3 runs (84 atoms, cell with vacuum): from 1.7 min (12 k-points, bands at 17 k-points) to 1.8 min (8 k-points, bands at 18 k-points) on 16 vCPUs (AMD EPYC), summing to 5.2 min.", "r²SCAN single point with band energies, 2 runs (14 atoms, bands at 1 k-point): 12 s (36 k-points) and 15 s (50 k-points) on 4 vCPUs (AMD EPYC).", "HSE06 single point with band energies (14 atoms, 50 k-points, bands at 3 k-points): 27 s on 16 vCPUs (AMD EPYC).", "HSE06 single point, 2 runs (56 atoms, 6 k-points, cell with vacuum): 2.7 to 3.2 min each on 16 vCPUs (AMD EPYC).", "Together these used 18 vCPU-hours.", "These runs were for 5 cuts of its faces together."]}}